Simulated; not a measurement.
{"formula": "SrNi2Ir3", "space_group": "P6/mmm", "property": "orbital make-up of the electronic states", "method": {"name": "r²SCAN, with Löwdin's projections of the states", "program": "our DFT code", "known_error": "In our tests on 61 crystals, our DFT code and VASP agreed within 0.05 eV on a centre and 1 point on a share nine times in ten, but another choice of orbitals often changes a share by 10 to 60% of itself, and typically moves a centre by 0.1 eV, or by 0.3 for an early metal's d and 0.7 for a metal's p."}, "notes": ["Our DFT code projects the states on free atoms' orbitals, made orthogonal by Löwdin's method, and our own script averages over energy, so counts and shares are approximate.", "A shell's centre is the mean energy of the middle 80% of its filled states, over all its element's atoms, and its marks are the means around their 10% and 90% points. Its count includes its share of the bonds, so a formally empty shell has one too.", "Energies are from the Fermi level, and states are counted down to −12 eV. A shell may have gaps between its marks, so its centre is a mean and needn't be a level. Weight in a distant band can pull a mark far out, and the centre too.", "Densities of states are of both spins, and are converged to about 5%, except beside narrow peaks and in dips. Those at the Fermi level are averaged over about 0.1 eV, so beside a steep edge they take in its tail.", "The rest of the states lies in shells that aren't named, such as most elements' outer s, or in no orbital, as between the atoms. Most metals' empty p shells aren't projected on, so their neighbours' counts and shares take in part of that weight.", "The empty d shell of Sr is projected on for the shares, and not for the counts.", "The d shell of Sr is wide enough to take in part of the neighbours' states, so its weight at the Fermi level can be too high.", "These states are calculated without spin–orbit coupling, which would split Ir 5d."], "structure": {"cell": {"a": 5.278, "c": 4.028}, "sites": [["Sr", "1a", 0, 0, 0], ["Ni", "2c", "1/3", "2/3", 0], ["Ir", "3g", 0.5, 0, 0.5]], "relaxed_in": "r²SCAN", "starting_structure": "a calculated one from the Open Quantum Materials Database"}, "values": {"filled_shells": {"Ni 3d": {"electrons_per_atom": 8.8, "centre_eV": -1.77, "lower_mark_eV": -3.8, "upper_mark_eV": -0.6}, "Ir 5d": {"electrons_per_atom": 8.0, "centre_eV": -2.9, "lower_mark_eV": -5.2, "upper_mark_eV": -0.5}}, "states_at_the_fermi_level_per_eV_per_atom": 0.94, "mean_states_per_eV_per_atom_in_ranges_from_the_fermi_level": {"−1.5 to 0 eV": 1.76, "−0.3 to 0 eV": 1.1, "0 to 0.3 eV": 0.84, "0 to 1.5 eV": 0.65}, "shares_at_the_fermi_level_percent": {"Ir 5d": 59, "Ni 3d": 31, "Sr 4d": 3, "the rest": 7}, "states_at_the_fermi_level_per_eV_per_atom_of_its_element": {"Sr 4d": 0.14, "Ni 3d": 0.87, "Ir 5d": 1.12}}, "ground_state": {"method": "r²SCAN", "program": "our DFT code", "energy_above_hull_meV_per_atom": 33, "magnetic_order": "none"}, "notes_on_the_results": {"notes": ["Within 1.5 eV of the Fermi level the density of states, per eV and atom and averaged over about 0.1 eV, is highest (2.88) at −1.00 eV. It stays above half of that from −1.18 to −0.28 eV. Within 1.5 eV of the Fermi level it is lowest (0.41) at the upper end of that range."]}, "run_times": {"this_property": ["Our DFT code, r²SCAN single point with density of states, 2 runs (6 atoms, 576 k-points, 3,600-point k-mesh for the density of states): 27 s each on 4 vCPUs (AMD EPYC).", "Of these, the runs added for the analysis of the shells (methods run: r²SCAN) used 1.8 vCPU-minutes.", "Of these, the runs added for the analysis of the Fermi level (methods run: r²SCAN) used 1.8 vCPU-minutes.", "A calculation may also rest on runs that weren't added for it."]}}